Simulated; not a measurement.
{"title": "A matched pair for the selective deposition of HfO₂: HfCp₂Cl₂, with no inhibitor, on Cu(111) and on AlN", "precursor": "HfCp₂Cl₂ [dichlorobis(cyclopentadienyl)hafnium]", "series": ["Selective deposition: each precursor, with no inhibitor, on two surfaces. The first is bare Cu(111), and the second is AlN(0001), with NH₂ on three in four of the top Al atoms and NH₃ on the rest", "Selective deposition: HfCp₂Cl₂ [dichlorobis(cyclopentadienyl)hafnium], with no inhibitor, on two surfaces. The first is bare Cu(111), and the second is each member in turn"], "method": "Plane-wave PAW DFT, on periodic slabs. Learned potentials quenched any glass and proposed the poses and paths, and r²SCAN+rVV10 refined the lowest, so it gives the structures, bond lengths and charges. The other functionals' energies are single points on those structures, with hybrids only where the slab has a gap. A lower pose or path may exist, and only a few sorts of first reaction were searched.", "known_errors": "Such calculations failed our test of whether they predict a measured selectivity. A kinetic rule, which we fixed beforehand, turned their energies into a call of growth on one surface, on the other, or with no selectivity. It was right for 22 of 50 published cases (44%), where always saying “no selectivity” is right for 25. Of the 25 selective cases it got 6 and had 3 backwards, and it called 9 of the other 25 selective. Where all the functionals agreed it was right for 19 of 38. On 24 further cases it got 11, as does that same guess. This tests the slabs, the energies and that rule together, and says nothing of any one energy's accuracy. The simpler comparisons of rates that are given here weren't tested themselves, and neither they nor the methods' agreement should be read as a forecast of whether or where a film grows. Each surface is one small, ideal patch, which is taken to stay as it is. A rate is that of the most reactive site that was found, however scarce, so a face with few such sites can seem as reactive as one with many. Steps, grain boundaries, dirt, later reactions, the precursor's decomposition in the gas and the growth of nuclei are left out, so a ratio of first steps' rates isn't a film's selectivity. This method's transition states missed our check against measurements: r²SCAN+rVV10 put 18 of 19, mostly of small molecules on silicon and metals, lower against the gas than experiments do, and was off by 0.38 eV on average (76% of their mean size, or 3.7 decades in a rate at 250 °C), and rev-vdW-DF2 by 0.30 eV (59%). A second check judged r²SCAN+rVV10's mean errors by pass marks that we fixed beforehand. Its measurements are mostly of small molecules, and its desorptions mostly of weakly bound ones, near 200 K. The 55 free-energy barriers to desorption from metals were 22% off, mostly too high, which passes, but is no better than guessing one value for all (rev-vdW-DF2 was 30% off, mostly too low, and misses). Without Au and Ag r²SCAN+rVV10's error is 32%, which would miss. The 31 on bare oxides and graphite were 18% off, which passes (rev-vdW-DF2 was 29% off, and misses). The 20 prefactors of desorption were 1.5 decades off, mostly too high, which only just passes, but is no better than guessing one value for all. The 16 free-energy barriers to a first reaction on metals were 26% off, mostly too low, which misses (rev-vdW-DF2 was 26% off, mostly too low, and misses). The 14 free-energy barriers to a layer's decomposition on metals were 51% off, mostly too high, which misses, and is no better than guessing one value for all (rev-vdW-DF2 was 50% off, and misses). The worst was four times too high, in a perfect layer that left its fragments no free site, and 3 more layers gave no value. The 10 chances that a precursor reacts at a collision were 4.2 decades off, too high in 8, which misses, and is no better than guessing one value for all (rev-vdW-DF2 was 4.0 decades off, too high in 8, and misses). About half of those references are our estimates from the dose that saturates a face, whereas the calculation is for its best site. The 12 chances that H₂ or CH₄ reacts at a collision with a metal were 1.6 decades off, too high in 12, which passes (rev-vdW-DF2 was 1.0 decades off, too high in 10, and passes). The 43 full layers' densities were 27% off, which misses. On metals the outcome was right for 42 of 43 molecules that react on heating, and 18 of 27 that leave whole, which misses. Another 5 of its slowest cases hadn't ended. No rate was checked for a precursor of Mo, Ru or Hf, on a native oxide, or for any precursor on a layer.", "definitions": "Energies are electronic ones, in eV, with no zero-point term. A binding energy, a top and a reaction energy count from the surface and the molecule apart, and are negative where they lie lower. A reaction's top is its highest saddle, or what stands in for one, and its products may lie higher still. Its barrier is that top above the whole molecule's bound state, as it's given. No barrier was searched between that state and the gas or a path's start, so the desorption barrier is taken as the binding's size. A reaction's values are those of the site where its path was followed, and its product may lie lower at another. A table of the fastest reaction's rates takes each method's own fastest at each temperature. A star marks what is bound to the surface, and ·H a molecule or ligand that has taken up a hydrogen.", "rates": {"about": "Rates are by transition-state theory, from each named method's energies on r²SCAN+rVV10's structures, with a value for each temperature. The spread is the range of the methods' logarithms. rev-vdW-DF2 and optB88-vdW are close kin, so their agreement shows little. Gases are ideal, with their translation, rigid rotation, symmetry number and spin. Calculated vibrations are r²SCAN+rVV10's harmonic ones, of the whole molecule and of the surface's light atoms that it engages. A small imaginary one counts as real, and any under 50 cm⁻¹ is raised to that. Estimated vibrations come from a rule of ours, which turns a gas's rigid motions into soft vibrations and is fitted to calculated ones, so their prefactors are only typical ones. On 919 calculated states, most of them outside that fit, it misses the free energy's thermal part by 12% on average (about 13-fold in a rate at 280 °C), and by far more with bulky ligands, so it's shifted to match a like calculated state where there is one. Every site is taken to cover 0.2 nm², to match the calculated one, to ignore its neighbours and to trap each molecule that strikes it while it's empty. Desorption follows from that by detailed balance. “At once” marks a constant over kT/h, about 10¹³ s⁻¹, where this theory fails and no spread is given. A reaction's rate is how fast an unreacted site is converted for good, if that were its only reaction. A product can fall back until its by-product leaves, or until a further step uses it up, which is assumed to take a second. Only the time that a site spends unreacted is counted, so a rate can exceed that step's. An H atom that splits off an arriving molecule on a metal is assumed not to return. The rate includes the wait for a molecule, so it can't exceed the collisions, and methods that all reach that limit may still differ on the barrier. Tunnelling, other conformers and a weakly bound molecule's free gliding are left out, so the spread isn't the whole error. These are single steps on an ideal face, and not rates of growth.", "celsius": [150, 250, 350], "pressures_Pa": {"precursor": 10}}, "surfaces": {"Cu(111)": {"is": "bare Cu(111)", "work_function_eV": {"r²SCAN+rVV10": 4.93}}, "AlN": {"is": "AlN(0001), with NH₂ on three in four of the top Al atoms and NH₃ on the rest", "note": "The slab is undoped, so the field of the crystal's spontaneous polarisation isn't screened by carriers. Its lowest empty level lies at its back, which narrows its gap and can take an adsorbate's electron.", "slab's_band_edges_from_the_vacuum_eV": {"r²SCAN+rVV10": {"highest_filled": -5.23, "lowest_empty": -2.35}, "HSE06-D3(BJ)": {"highest_filled": -5.87, "lowest_empty": -2.41}}}}, "precursor_on_the_clean_surfaces": {"Cu(111)": {"cell": "0.88 nm², 64 atoms before the gas, 4×4 k-points and 510 eV", "whole_molecule": {"held_by": "1 bond between its Cl and the face's Cu", "shortest_distances_Å": {"its Cl to the face's Cu": 2.51}, "bader_charge_of_the_bound_molecule_e": -0.02, "binding_energy_eV": {"r²SCAN+rVV10": -1.0, "rev-vdW-DF2": -0.75, "optB88-vdW": -0.94, "spread": "0.25 eV (25%)"}, "vibrations": "calculated", "desorption": {"log10_prefactor_per_second_at_250_C": 17.2, "log10_rate_constant_per_second": {"r²SCAN+rVV10": [6.4, 8.5, 9.9], "rev-vdW-DF2": [9.3, 10.9, 11.9], "optB88-vdW": [7.2, 9.1, 10.4], "spread": [2.9, 2.4, 2.0]}}}, "fastest_reaction_by_r²SCAN+rVV10_at_250_C": {"equation": "HfCp₂Cl₂ → C₁₀H₉Cl₂Hf* + H*, by C–H scission", "doubts": ["Some of these results are doubtful; see the notes after them."], "sort": "scission of one of its C–H bonds", "lengths_at_its_top_Å": {"C–H, parting": 1.64}, "bader_charge_of_the_gas's_atoms_at_its_end_e": -0.86, "barrier_eV": {"r²SCAN+rVV10": 1.09, "rev-vdW-DF2": 1.4, "optB88-vdW": 1.6, "spread": "0.51 eV (47%)"}, "top_eV": {"r²SCAN+rVV10": 0.1, "rev-vdW-DF2": 0.65, "optB88-vdW": 0.67, "spread": "0.57 eV (570%)"}, "reaction_energy_eV": {"r²SCAN+rVV10": -0.9, "rev-vdW-DF2": -0.19, "optB88-vdW": -0.17, "spread": "0.73 eV (81%)"}, "vibrations": "calculated", "log10_prefactor_per_second_at_250_C": 12.1, "notes_on_the_results": {"doubts": ["By r²SCAN+rVV10 at 250 °C its H could return within a second, so its rate holds only if that H is carried off."]}}, "log10_rate_of_the_fastest_reaction_per_site_per_second": {"r²SCAN+rVV10": [1.0, -1.3, -1.3], "rev-vdW-DF2": [-6.1, -6.7, -5.8], "optB88-vdW": [-5.1, -6.6, -5.9], "spread": [7.1, 5.4, 4.6]}, "other_reactions": [{"equation": "HfCp₂Cl₂ → Hf(C₅H₅)₂Cl* + Cl*", "r²SCAN+rVV10": {"top_eV": -0.71, "reaction_energy_eV": -0.88}, "notes_on_the_results": {"doubts": ["At 250 °C its product mostly falls back."]}}, {"equation": "HfCp₂Cl₂ → Hf(C₅H₅)Cl₂* + C₅H₅*", "doubts": ["Some of these results are doubtful; see the notes after them."], "r²SCAN+rVV10": {"top_eV": -0.19, "reaction_energy_eV": -1.23}, "notes_on_the_results": {"doubts": ["At 250 °C its product mostly falls back.", "A stretch of its way has no located saddle, and a higher one may lie there.", "One of its bonds parts where no saddle was located, so its saddle is that of another stage.", "On its path the molecule comes near its periodic image, so the values include that contact."]}}]}, "AlN": {"cell": "1.00 nm², 144 atoms before the gas, 1×1 k-points and 510 eV", "whole_molecule": {"held_by": "no bond or hydrogen bond, going by distances", "shortest_distances_Å": {"its H to the face's N": 2.51}, "bader_charge_of_the_bound_molecule_e": -0.02, "binding_energy_eV": {"r²SCAN+rVV10": -0.75, "rev-vdW-DF2": -0.64, "optB88-vdW": -0.87, "HSE06-D3(BJ)": -0.82, "ωB97M-V": -0.88, "spread": "0.24 eV (32%)"}, "vibrations": "calculated", "desorption": {"log10_prefactor_per_second_at_250_C": 17.5, "log10_rate_constant_per_second": {"r²SCAN+rVV10": [9.9, 11.3, 12.3], "rev-vdW-DF2": [11.2, 12.4, "at once"], "optB88-vdW": [8.4, 10.2, 11.3], "HSE06-D3(BJ)": [9.0, 10.7, 11.8], "ωB97M-V": [8.4, 10.1, 11.3], "spread": [2.8, 2.3, null]}}}, "fastest_reaction_by_r²SCAN+rVV10_at_250_C": {"equation": "N–H* + HfCp₂Cl₂ → N–Hf(C₅H₅)₂Cl* + HCl", "doubts": ["Some of these results are doubtful; see the notes after them."], "sort": "exchange of its Cl with the face's N–H", "lengths_at_its_top_Å": {"N–H, parting": 1.36, "Hf–Cl, parting": 2.46, "Hf–N, forming": 2.4}, "barrier_eV": {"r²SCAN+rVV10": 1.89, "rev-vdW-DF2": 1.85, "optB88-vdW": 1.8, "HSE06-D3(BJ)": 1.83, "ωB97M-V": 2.08, "spread": "0.28 eV (15%)"}, "top_eV": {"r²SCAN+rVV10": 1.14, "rev-vdW-DF2": 1.21, "optB88-vdW": 0.92, "HSE06-D3(BJ)": 1.02, "ωB97M-V": 1.2, "spread": "0.29 eV (25%)"}, "reaction_energy_with_the_by_product_in_the_gas_eV": {"r²SCAN+rVV10": 1.49, "rev-vdW-DF2": 1.59, "optB88-vdW": 1.3, "HSE06-D3(BJ)": 1.27, "ωB97M-V": 1.23, "spread": "0.36 eV (24%)"}, "vibrations": "calculated", "log10_prefactor_per_second_at_250_C": 12.4, "notes_on_the_results": {"doubts": ["Its saddle is that of one stage of the reaction, and wasn't joined to the reactants and the product, so a higher one may lie on the way.", "On its path the molecule comes near its periodic image, so the values include that contact."]}}, "log10_rate_of_the_fastest_reaction_per_site_per_second": {"r²SCAN+rVV10": [-15.6, -12.5, -10.5], "rev-vdW-DF2": [-16.7, -13.4, -11.2], "optB88-vdW": [-13.3, -10.6, -8.9], "HSE06-D3(BJ)": [-13.1, -10.7, -9.1], "ωB97M-V": [-14.9, -12.3, -10.5], "spread": [3.6, 2.8, 2.3]}, "other_reactions": [{"equation": "N–H* + HfCp₂Cl₂ → N–Hf(C₅H₅)Cl₂* + CpH, with that N pulled off the face, so that the unit has no bond to the face", "doubts": ["Some of these results are doubtful; see the notes after them."], "r²SCAN+rVV10": {"top_eV": 2.33, "reaction_energy_with_the_by_product_in_the_gas_eV": 1.94}, "notes_on_the_results": {"doubts": ["A stretch of its way has no located saddle, and a higher one may lie there.", "Its product is a neutral HfC₅H₇NCl₂ with no bond to the face, which could desorb. That wasn't calculated, so its rate isn't that of anything's staying, and leaves out any escape before that product falls back.", "A path with a saddle 0.55 eV lower was passed over, for its poorer product or its other stages."]}}]}}, "comparison": {"about": "These are calculated steps on ideal slabs, and no forecast of whether or where a film grows, even where the methods agree. A rule that we built on such steps called 22 of 50 published cases of selective deposition rightly (44%), where always saying “no selectivity” gets 25. What follows comes from the same states as the rates above. The precursor's uptake is how often an empty site gains it for at least a second. Where the bound molecule stays that long, every collision is assumed to count, less any that a calculated saddle before that state turns back. Otherwise it's the collisions times the chance of its likeliest reaction that leaves its central atom there. It has a range where a product can fall back or carry that atom off, or where the whole molecule, if it ignored its neighbours, would fill most sites but leaves within a second, as the further step that uses that state up takes a second or no time. Where r²SCAN+rVV10 has a by-product leave within that second, its calculated exit is the further step, and gives no range.", "log10_of_the_precursor's_uptake_on_Cu(111)_over_that_on_AlN": {"r²SCAN+rVV10": ["16.5 to 19.7", "11.2 to 16.5", "9.2 to 14.3"], "rev-vdW-DF2": ["10.6 to 17.5", "6.8 to 13.8", "5.4 to 11.4"], "optB88-vdW": ["8.2 to 15.4", "4.0 to 12.1", "3.0 to 9.9"], "spread": [8.3, 7.2, 6.2]}, "at_250_C": "By r²SCAN+rVV10, on Cu(111) the precursor is taken up by reacting (HfCp₂Cl₂ → C₁₀H₉Cl₂Hf* + H*, by C–H scission), at about 10^-1 s⁻¹, or at about 10^4 s⁻¹ if the product of another path (HfCp₂Cl₂ → Hf(C₅H₅)₂Cl* + Cl*), which can fall back, is used up at once. On Cu(111) that holds only if the H that it loses doesn't return, which is unlikely unless it reacts further, as the step is uphill in free energy even with that H gone as H₂. On AlN the precursor is taken up by reacting (N–H* + HfCp₂Cl₂ → N–Hf(C₅H₅)₂Cl* + HCl), at under 10^-10 s⁻¹. On AlN part of that reaction's way has no calculated top, so the rate may be too high. Its calculated uptake is at least tenfold faster on Cu(111) by all 3 methods."}, "run_times": {"about": "Measured hours of all the calculations that this pair draws on, most of which other records share. A card is a GPU.", "programs": ["dft", "dft", "PET-MAD-S 1.6.0", "simple-dftd3 1.7"], "r²SCAN+rVV10": {"core_hours": 886.15}, "rev-vdW-DF2": {"core_hours": 38.71}, "optB88-vdW": {"core_hours": 36.36}, "HSE06-D3(BJ)": {"core_hours": 23.48, "card_hours": 0.01}, "ωB97M-V": {"core_hours": 71.32, "card_hours": 0.01}, "searches, and other runs": {"core_hours": 266.27, "card_hours": 0.15}}}